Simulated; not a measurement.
{"formula": "IrF4", "space_group": "Fdd2", "property": "quasiparticle band gap", "method": {"name": "G₀W₀ from r²SCAN+U, without phonons or spin–orbit coupling", "program": "VASP 6.6.1", "known_error": "We have no test of this start against measurement, and in our tests on 16 magnetic insulators of 3d metals, G₀W₀ from r²SCAN missed the measured gap, mostly an optical one, by 0.35 eV on average and by 1.1 at worst, and was usually too narrow, but in one more, which r²SCAN leaves nearly without a gap, it was 2.3 eV too narrow."}, "notes": ["The least direct gap is taken within one spin.", "Spin–orbit coupling on Ir could move the gap by tenths of an eV or more, either way.", "Excitations within a partly filled d shell can absorb light far below this gap.", "VASP gives the quasiparticle levels, in the ground state's magnetic order, and our own scripts extrapolate them in k-points and basis and interpolate them between k-points.", "Coordinates of k are in the reciprocal axes of the conventional cell.", "The remaining notes are on the crystal's structure and ground state.", "The ground state's two gaps alone don't show whether spin–orbit coupling has inverted the bands.", "The magnetic orders were compared without spin–orbit coupling, which is strong on Ir, and can change which is lowest.", "r²SCAN can choose the wrong magnetic order, or give one to a crystal that really has none."], "caution": "Some of these results are doubtful; see the notes after them.", "values": {"band_gap_eV": 3.64, "gap_type": "indirect, but nearly direct", "valence_top_at": "zone-boundary point k = (1, 0, 0)", "conduction_bottom_at": "Γ", "least_direct_gap_eV": 3.72, "least_direct_gap_at": "Γ", "numerical_error_eV": 0.08, "band_gap_with_spin_orbit_eV": null, "band_gap_in_r²SCAN+U_eV": 1.78, "distance_between_the_two_spins'_valence_tops_eV": 0.25, "distance_between_the_two_spins'_conduction_bottoms_eV": 1.84, "quasiparticle_weight_at_valence_top": 0.77, "quasiparticle_weight_at_conduction_bottom": 0.78}, "structure": {"cell": {"a": 9.235, "b": 9.684, "c": 5.727}, "sites": [["Ir", "8a", 0, 0, 0], ["F", "16b", 0.1246, 0.1688, 0.9963], ["F", "16b", 0.1232, 0.4196, 0.7175]], "relaxed_in": "r²SCAN", "starting_structure": "a calculated one from the Materials Project"}, "ground_state": {"method": "r²SCAN", "program": "our DFT code", "energy_above_hull_meV_per_atom": 0, "band_gap_eV": 0.36, "band_gap_with_spin_orbit_eV": 0.2, "magnetic_order": "ferromagnetic"}, "notes_on_the_results": {"notes": ["The start has a U of 3.5 eV on Ir, on which the result depends.", "G₀W₀'s self-energy takes that term's place.", "Both edges belong to the minority spin.", "The valence top of the minority spin lies 0.25 eV above the other spin's, and the conduction bottom of the minority spin lies 1.84 eV below the other spin's. The two bottoms lie 1.66 eV apart in r²SCAN and 1.35 eV apart in r²SCAN+U.", "By their charge within the atoms' spheres, at the nearest k-points that were calculated, the states at the top are 48% Ir d and 45% F p, and those at the bottom 73% Ir d and 16% F p. Those at the other spin's bottom are 68% Ir d and 22% F p. In these runs r²SCAN+U's own gap is 1.78 eV. The electrons' permittivity ε∞, in the RPA on r²SCAN+U's orbitals, is 2.8 on the finest mesh. The quasiparticles' weights Z are 0.77 at the top and 0.78 at the bottom.", "Convergence: meshes of 4 and 8 k-points, with the screening and the empty bands cut off at 100 eV, put the two edge states 3.41 eV apart. Extrapolating the mesh changes that by +0.01 eV, and extrapolating the basis by +0.22 eV. These steps are numerical, and only their sum is G₀W₀'s gap. The basis's effect was found on a coarse mesh, with cutoffs of up to 400 eV, and carried to these states by a fit on their orbitals. The gap's numerical error is about ±0.08 eV, mostly from the basis. The error of the conduction bottoms' distance is about ±0.06 eV.", "With spin–orbit coupling and the spins along c, the gap is 3.55 eV and the two spins' conduction bottoms lie 2.04 eV apart. The shifts are those of like states in self-consistent r²SCAN+U, at the edges' k-points and others near them in energy. That run has a U of 4 eV, starts from the collinear filling of the d orbitals, and tries no other. These values with the coupling are unsure, since on Ir the coupling may be strong enough to reorder a shell or to bring another level to the gap, which such shifts would miss."]}, "run_times": {"this_property": ["VASP, G₀W₀@r²SCAN+U quasiparticle energies with ground states in r²SCAN and r²SCAN+U, 4 runs (10 atoms, spin-polarised): from 92 s (3 k-points, 336 bands, 100 eV screening cutoff) to 7.1 min (3 k-points, 1,264 bands, 260 eV screening cutoff) on 16 vCPUs (AMD EPYC), summing to 16 min.", "VASP, G₀W₀@r²SCAN+U quasiparticle energies with ground states in r²SCAN and r²SCAN+U (10 atoms, 3 k-points, 2,368 bands, 400 eV screening cutoff, spin-polarised): 18 min on 32 vCPUs (AMD EPYC).", "VASP, r²SCAN+U band energies with and without spin–orbit coupling, including ground states in r²SCAN and r²SCAN+U (10 atoms, 3 k-points, spin-polarised): 1.7 min on 16 vCPUs (AMD EPYC).", "Together these used 14 vCPU-hours."]}}